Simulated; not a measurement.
{"formula": "CHKN2", "space_group": "P2_12_12_1", "property": "band gap under pressure", "method": {"name": "r²SCAN+rVV10, from cells of slightly less and more volume with the shape and atoms relaxed, at 0 K", "program": "dft", "known_error": "In our tests of r²SCAN on nine mostly stiff crystals without moments, the gap's dE/d ln V was on average 1.0 eV from the measured one and its dE/dP 7 meV per GPa, though a soft crystal's error per GPa can be many times that."}, "notes": ["The remaining notes are on the crystal's structure and ground state.", "The gap in r²SCAN+rVV10 is typically 20 to 30% too narrow, by our tests."], "structure": {"cell": {"a": 7.059, "b": 8.863, "c": 8.89}, "sites": [["K", "4a", 0.0087, 0.2463, 0.1452], ["K", "4a", 0.2384, 0.106, 0.5094], ["C", "4a", 0.0185, 0.2548, 0.8097], ["C", "4a", 0.2291, 0.4413, 0.4951], ["N", "4a", 0.114, 0.4335, 0.3972], ["N", "4a", 0.1152, 0.8499, 0.703], ["N", "4a", 0.1324, 0.1574, 0.8301], ["N", "4a", 0.1371, 0.5607, 0.0908], ["H", "4a", 0.0752, 0.9533, 0.7442], ["H", "4a", 0.1729, 0.5209, 0.1955]], "relaxed_in": "r²SCAN+rVV10", "starting_structure": "a measured one from the Crystallography Open Database"}, "values": {"gap_slope_with_pressure_meV_per_GPa": 95.9, "gap_slope_with_log_volume_eV": -2.71, "least_direct_gap_slope_with_log_volume_eV": -2.71, "hydrostatic_bulk_modulus_GPa": 28.2}, "ground_state": {"method": "r²SCAN+rVV10", "program": "dft", "energy_above_hull_meV_per_atom": 21, "band_gap_eV": 4.4, "magnetic_order": "none"}, "notes_on_the_results": {"notes": ["With 2% less and more volume (steps of 0.02 in ln V), and the shape and atoms relaxed, the pressure changes by +0.59 and −0.53 GPa, which is a bulk modulus of 28.2 GPa. Each 1% of volume changes a by 0.28%, b by 0.36% and c by 0.36%.", "The r²SCAN+rVV10 gap changes by +54 meV when squeezed and by −54 meV when stretched, so dE/d ln V is −2.71 eV and dE/dP is 95.9 meV per GPa.", "The gap stays direct, so the least direct gap has nearly the same slope."]}, "run_times": {"this_property": ["r²SCAN+rVV10 relaxation in a fixed cell, 6 runs (40 atoms, 72 k-points): from 14 s (1 step) to 60 s (7 steps) on 16 vCPUs (AMD EPYC), summing to 4.2 min.", "r²SCAN+rVV10 single point with band energies, 3 runs (40 atoms, 16 k-points, bands at 39 k-points): 19 to 21 s each on 16 vCPUs (AMD EPYC), summing to 60 s.", "Together these used 83 vCPU-minutes."]}}